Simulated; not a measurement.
{"formula": "AgZn2In2", "space_group": "P4/mbm", "property": "electric field gradients and quadrupole couplings", "method": {"name": "r²SCAN", "program": "dft", "known_error": "In our tests on 74 crystals, 83 quadrupole couplings of various elements lay typically 10% from the measured ones, and within 25% four times in five, though small ones can be far off."}, "notes": ["The gradients are for atoms at rest. Vzz is the tensor's principal value of largest size. A coupling is the size of eQVzz/h, for the isotope's tabulated quadrupole moment Q (Stone, IAEA, INDC(NDS)-0833, 2021).", "Spin–orbit coupling is left out, which can move the gradients at and beside In. In our tests it moved some heavy elements' by next to nothing, and Bi's in Bi₂Se₃ by over half."], "caution": "Some of these results are doubtful; see the notes after them.", "values": {"sites": {"Ag": {"Vzz_1e21_V_per_m2": 4.9, "asymmetry": 0.0}, "Zn": {"Vzz_1e21_V_per_m2": 1.36, "asymmetry": 0.32, "isotope": "67Zn", "quadrupole_coupling_size_MHz": 4.03, "highest_NQR_line_MHz": 1.18}, "In": {"Vzz_1e21_V_per_m2": 6.05, "asymmetry": 0.81, "Vzz_axis": "at right angles to c", "isotope": "115In", "quadrupole_coupling_size_MHz": 113, "highest_NQR_line_MHz": 17.8}}}, "structure": {"cell": {"a": 6.873, "c": 4.193}, "sites": [["Ag", "2a", 0, 0, 0], ["Zn", "4g", 0.1315, 0.6315, 0], ["In", "4h", 0.3257, 0.8257, 0.5]], "relaxed_in": "r²SCAN", "starting_structure": "a calculated one from the Alexandria database"}, "ground_state": {"method": "r²SCAN", "program": "dft", "energy_above_hull_meV_per_atom": 115, "magnetic_order": "none"}, "notes_on_the_results": {"notes": ["By Löwdin's projections, In's p orbital along the axis of Vzz holds 0.73 electrons, and the two across it 0.85 each on average. These counts move charge from anions to cations, so they compare only between sites with like neighbours, and to about 0.03 electron. In our tests an imbalance of under 0.2 electron followed the gradient poorly.", "At Ag and Zn, a coarser mesh of k-points may change the gradient by up to a quarter, or by 0.04 × 10²¹ V/m² where it is small.", "Where the asymmetry is near 1, Vzz's sign and axis say little."]}, "run_times": {"this_property": ["r²SCAN single point with electric field gradients, 2 runs (10 atoms): 9 s (2,000 k-points) and 17 s (980 k-points) on 16 vCPUs.", "r²SCAN single point (10 atoms, 400 k-points): 36 s on 4 vCPUs (Intel Xeon).", "Together these used 9.3 vCPU-minutes."]}}